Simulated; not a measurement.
{"series": "V through openings in monolayer 1T-ZrS₂", "what_changes": "the opening", "about": "These values are gathered from the members' own records, and the series may have further members that aren't given here. A pair of members is compared in the methods that have both. The methods disagree on it if two put it in opposite orders, each by more than any stated margin, and it's otherwise too close to tell if one is within that margin. Signs are counted likewise. A percentage is null where the mean size is within the margin. Agreement between methods doesn't show that they're right.", "quantities": [{"quantity": "the barrier for one neutral atom to pass through, from where it lands on the upper face (0 where it falls into the opening; a low one can hide a deep trap, as it leaves out the energy to get away), in eV", "methods_and_checks": ["Plane-wave PAW DFT in our DFT code, on a neutral, free-standing sheet. r²SCAN+rVV10 (in TaS₂ and NbS₂, rev-vdW-DF2) relaxed the minima and paths, which the learned potential PET-MAD-S 1.6 proposed, and the other functionals are single points at its structures. The barriers are unchecked, as we found no measured one for a metal's passage through a known opening. Against related measurements, mostly on supported sheets or bulk crystals, r²SCAN+rVV10 missed two of our marks. Taking a top under the free atom's energy plus 0.3 eV as passable, it gave 4 of 5 reported outcomes (3 of them inferred with DFT's help), but not the only one that was blocked, Au at bilayer silica. For K on graphene it gave a binding 46% (0.46 eV) stronger, and a height just over 7% lower, than those on graphite, against marks of 25% and 7%. It met our marks on 6 bond lengths in graphene's holes (1.2% off on average; 4 are EXAFS fits of N-doped carbon powders) and on adatoms' sites and magnetism (5 of 6 right, but not Co's site). The search can miss a lower path or minimum. A second one, with other random starts and twice the effort, moved 5 of 58 random cases' barriers by over 0.1 eV: one down by 0.4 eV (53%), and four up by 8 to 14%. Another learned potential led DFT to a barrier over 0.1 eV lower in 2 of 27 (by 4 to 5%), and to such a deeper minimum in 1 of 28 (by 7% of its binding). Cells about twice as large moved 10 barriers by 0.05 eV on average (1.5% of their mean, but 45% of the smallest), and their binding energies by up to 7%, though the cases that depend most on the k-mesh weren't among them. In 4 cases VASP, on the same structures, differed by up to 0.02 eV in the barrier (at most 8%) and up to 0.13 eV in the binding energy (29% of that one)."], "members": [{"member": "no defect", "note": "In r²SCAN+rVV10 the cell's moment is 1 μB at the upper landing and 3 at the top, so the barrier assumes that the spin changes freely on the way. The finer k-mesh moved r²SCAN+rVV10's binding energy from 4.19 to 3.76 eV, so it probably depends on the cell's size too. On that mesh the guest leaves a band partly filled, which at this coverage costs an energy that a lone atom wouldn't pay.", "r²SCAN+rVV10": 2.59, "HSE06+rVV10": 2.67, "rev-vdW-DF2": 2.24, "RPBE": 2.16}, {"member": "one S vacancy in the upper face", "note": "In r²SCAN+rVV10 the cell's moment is 1 μB at the upper landing and 3 at the top, so the barrier assumes that the spin changes freely on the way.", "r²SCAN+rVV10": 1.88, "HSE06+rVV10": 1.77, "rev-vdW-DF2": 1.38, "RPBE": 1.53}]}, {"quantity": "the atom's binding energy in the deepest minimum that was found at the opening with the sheet's atoms in their places, from the free atom (positive where it binds), in eV", "methods_and_checks": ["Plane-wave PAW DFT in our DFT code, on a neutral, free-standing sheet. r²SCAN+rVV10 (in TaS₂ and NbS₂, rev-vdW-DF2) relaxed the minima and paths, which the learned potential PET-MAD-S 1.6 proposed, and the other functionals are single points at its structures. The barriers are unchecked, as we found no measured one for a metal's passage through a known opening. Against related measurements, mostly on supported sheets or bulk crystals, r²SCAN+rVV10 missed two of our marks. Taking a top under the free atom's energy plus 0.3 eV as passable, it gave 4 of 5 reported outcomes (3 of them inferred with DFT's help), but not the only one that was blocked, Au at bilayer silica. For K on graphene it gave a binding 46% (0.46 eV) stronger, and a height just over 7% lower, than those on graphite, against marks of 25% and 7%. It met our marks on 6 bond lengths in graphene's holes (1.2% off on average; 4 are EXAFS fits of N-doped carbon powders) and on adatoms' sites and magnetism (5 of 6 right, but not Co's site). The search can miss a lower path or minimum. A second one, with other random starts and twice the effort, moved 5 of 58 random cases' barriers by over 0.1 eV: one down by 0.4 eV (53%), and four up by 8 to 14%. Another learned potential led DFT to a barrier over 0.1 eV lower in 2 of 27 (by 4 to 5%), and to such a deeper minimum in 1 of 28 (by 7% of its binding). Cells about twice as large moved 10 barriers by 0.05 eV on average (1.5% of their mean, but 45% of the smallest), and their binding energies by up to 7%, though the cases that depend most on the k-mesh weren't among them. In 4 cases VASP, on the same structures, differed by up to 0.02 eV in the barrier (at most 8%) and up to 0.13 eV in the binding energy (29% of that one)."], "members": [{"member": "no defect", "note": "The finer k-mesh moved r²SCAN+rVV10's binding energy from 4.19 to 3.76 eV, so it probably depends on the cell's size too. On that mesh the guest leaves a band partly filled, which at this coverage costs an energy that a lone atom wouldn't pay.", "r²SCAN+rVV10": 3.76, "HSE06+rVV10": 3.38, "rev-vdW-DF2": 4.24, "RPBE": 3.67}, {"member": "one S vacancy in the upper face", "r²SCAN+rVV10": 3.97, "HSE06+rVV10": 3.55, "rev-vdW-DF2": 4.55, "RPBE": 3.84}]}]}